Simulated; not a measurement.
{"series": "Al on the Zr site of amorphous ZrO₂ in a stack of amorphous ZrO₂ on amorphous Al₂O₃, by its depth at interface 1, amorphous ZrO₂ under amorphous Al₂O₃", "what_changes": "its depth, and with it the local bonds and strain, and the potential of any built-in field, which in a glass is an accident of this small cell", "about": "These values are gathered from the members' own records, and the series may have further members that aren't given here. A pair of members is compared in the methods that have both. The methods disagree on it if two put it in opposite orders, each by more than any stated margin, and it's otherwise too close to tell if one is within that margin. Signs are counted likewise. A percentage is null where the mean size is within the margin. Agreement between methods doesn't show that they're right.", "quantities": [{"quantity": "the level +1/0, in eV over the valence edge of amorphous ZrO₂", "methods_and_checks": ["Plane-wave PAW DFT, with waves that fade out about a cutoff of 510 eV and end at 561, the one k-point (¼, ¼, ¼) and 0.01 eV of Gaussian smearing. The meta-GGA r²SCAN and the screened hybrid HSE06 each relaxed all the atoms, at a fixed lattice. Each cell is a periodic stack of 200 to 350 atoms or so, and a charge's images are corrected for in a model of layered dielectrics. Each charge has the lowest form that a search found near that site with the charge kept at the defect. Where a level lies outside the stack's gap, one of its charges is only metastable, and may lie several eV over a form that gives its carrier to the bands. A layer's band edges are calculated apart, in the same functional on a k-mesh, and lined up by the potential at its inner atoms. They are the bulk material's, and lack a thin layer's confinement, though a monolayer's are those of the lone sheet. A crystal's have r²SCAN's shift from spin–orbit coupling, which nothing else has, and a glass's lie in the tails of its bands. Against 10 measured levels of dangling bonds at Si and SiC under SiO₂, HSE06 was 0.58 eV off on average (28% of the gap). That failed our check, as it did no better between like cases than predicting no change. On Si its +1/0 levels were on average 0.31 eV too low (28%), and its 0/−1 levels 0.13 eV too high (12%). On SiC those of a C adatom over a second-layer C, which may not be the measured centre, were 2.01 eV too high (62%). Against 46 measured levels of main-group defects in bulk crystals, placed in the middle of such stacks' channels, HSE06 gave a value for 43, and was 0.13 eV off on average (7% of the gap). That missed our marks, but beat predicting no change between like cases. Against 24 measured levels of transition metals placed likewise, HSE06 was 0.18 eV off on average (13% of the gap). That passed our check. Against 9 measured levels in insulators, which are less surely assigned, HSE06 gave a value for 7, and was 0.54 eV off on average (8% of the insulator's calculated gap), mostly too low. That missed our marks, but beat predicting no change between like cases. Against 36 measured valence offsets at insulators, HSE06 was 0.73 eV off on average (36% of their size), mostly too low. That missed our marks, but beat predicting no change between like cases. HSE06's isotropic hyperfine couplings were a median of 22% from 9 measured ones. That missed our marks, but beat predicting no change between like cases."], "members": [{"member": "4.7 Å into the amorphous ZrO₂ from interface 1, amorphous ZrO₂ under amorphous Al₂O₃ (at Zr31, which was bonded to six O)", "note": "In HSE06 these two charges are never the lowest together. In HSE06's charge +1 the stack's own anions have bonded to each other (O58–O215), which takes two holes. A level that makes such a bond may be the stack's own, and the search reaches it beside only some defects. In a cell of twice the area, charge +1 relaxed to other bonds, which is part of its change there.", "HSE06": 1.45, "HISS": 1.95, "TASK": 0.42}, {"member": "2.7 Å into the amorphous ZrO₂ from interface 1, amorphous ZrO₂ under amorphous Al₂O₃ (at Zr27, which was bonded to eight O)", "note": "In HSE06 these two charges are never the lowest together. In HSE06 these atoms have left their sites in the clean stack, by up to 1.8 Å: in charge +1, O117. The energies and levels of such a charge include that rearrangement. In charge +1 the atoms ended in different forms in HSE06 and r²SCAN, so part of their difference is one of structure. In HSE06's charge +1 the stack's own anions have bonded to each other (O53–O117), which takes two holes. A level that makes such a bond may be the stack's own, and the search reaches it beside only some defects. A cell of twice the area moves HSE06's energy of charge −1 by +0.22 eV, so the values aren't converged to better than that.", "HSE06": 1.94, "HISS": 2.43, "TASK": 0.86, "r²SCAN": 1.05}, {"member": "1.3 Å into the amorphous ZrO₂ from interface 1, amorphous ZrO₂ under amorphous Al₂O₃ (at Zr13, which was bonded to seven O)", "note": "In HSE06 these two charges are never the lowest together. In charge 0 the atoms ended in different forms in HSE06 and r²SCAN, so part of their difference is one of structure. In HSE06's charge +2 and +1 the stack's own anions have bonded to each other (O41–O83), which takes two holes. A level that makes such a bond may be the stack's own, and the search reaches it beside only some defects. A cell of twice the area moves HSE06's energy of charge 0 by +0.19 eV, so the values aren't converged to better than that. In HSE06's charge +2 and +1 the atoms that have moved or rebonded reach nearly or right across the cell, so that form may need its own periodic images. ", "HSE06": 2.45, "HISS": 3.1, "TASK": 1.52, "r²SCAN": 1.46}, {"member": "0.7 Å into the amorphous ZrO₂ from interface 1, amorphous ZrO₂ under amorphous Al₂O₃ (at Zr39, which was bonded to seven O)", "note": "In HSE06 these two charges are never the lowest together. In HSE06 these atoms have left their sites in the clean stack, by up to 1.8 Å: in charge +1 and −1, O117. The energies and levels of such a charge include that rearrangement. In HSE06's charge +1 the stack's own anions have bonded to each other (O110–O192), which takes two holes. A level that makes such a bond may be the stack's own, and the search reaches it beside only some defects. In HSE06's charge 0 the atoms that have moved or rebonded reach nearly or right across the cell, so that form may need its own periodic images. A cell of twice the area gave no check of it.", "HSE06": 2.16, "TASK": 0.41, "r²SCAN": 1.0}], "agreement": {"margin": 0.05, "TASK against HSE06": {"on_each_member's_sign": {"agree": 4, "disagree": 0}, "on_each_pair's_order": {"agree": 4, "disagree": 1, "too_close_to_tell": 1}, "mean_difference": -1.2, "mean_absolute_difference_as_percent_of_the_mean_size": 59.9, "mean_absolute_difference_in_changes_between_members_as_percent_of_their_mean_size": 78.0}, "HISS against HSE06": {"on_each_member's_sign": {"agree": 3, "disagree": 0}, "on_each_pair's_order": {"agree": 3, "disagree": 0}, "mean_difference": 0.547, "mean_absolute_difference_as_percent_of_the_mean_size": 28.1, "mean_absolute_difference_in_changes_between_members_as_percent_of_their_mean_size": 16.0}, "r²SCAN against HSE06": {"on_each_member's_sign": {"agree": 3, "disagree": 0}, "on_each_pair's_order": {"agree": 2, "disagree": 0, "too_close_to_tell": 1}, "mean_difference": -1.01, "mean_absolute_difference_as_percent_of_the_mean_size": 46.4, "mean_absolute_difference_in_changes_between_members_as_percent_of_their_mean_size": 52.9}}}, {"quantity": "the level +1/−1, in eV over the valence edge of amorphous ZrO₂", "methods_and_checks": ["Plane-wave PAW DFT, with waves that fade out about a cutoff of 510 eV and end at 561, the one k-point (¼, ¼, ¼) and 0.01 eV of Gaussian smearing. The meta-GGA r²SCAN and the screened hybrid HSE06 each relaxed all the atoms, at a fixed lattice. Each cell is a periodic stack of 200 to 350 atoms or so, and a charge's images are corrected for in a model of layered dielectrics. Each charge has the lowest form that a search found near that site with the charge kept at the defect. Where a level lies outside the stack's gap, one of its charges is only metastable, and may lie several eV over a form that gives its carrier to the bands. A layer's band edges are calculated apart, in the same functional on a k-mesh, and lined up by the potential at its inner atoms. They are the bulk material's, and lack a thin layer's confinement, though a monolayer's are those of the lone sheet. A crystal's have r²SCAN's shift from spin–orbit coupling, which nothing else has, and a glass's lie in the tails of its bands. Against 10 measured levels of dangling bonds at Si and SiC under SiO₂, HSE06 was 0.58 eV off on average (28% of the gap). That failed our check, as it did no better between like cases than predicting no change. On Si its +1/0 levels were on average 0.31 eV too low (28%), and its 0/−1 levels 0.13 eV too high (12%). On SiC those of a C adatom over a second-layer C, which may not be the measured centre, were 2.01 eV too high (62%). Against 46 measured levels of main-group defects in bulk crystals, placed in the middle of such stacks' channels, HSE06 gave a value for 43, and was 0.13 eV off on average (7% of the gap). That missed our marks, but beat predicting no change between like cases. Against 24 measured levels of transition metals placed likewise, HSE06 was 0.18 eV off on average (13% of the gap). That passed our check. Against 9 measured levels in insulators, which are less surely assigned, HSE06 gave a value for 7, and was 0.54 eV off on average (8% of the insulator's calculated gap), mostly too low. That missed our marks, but beat predicting no change between like cases. Against 36 measured valence offsets at insulators, HSE06 was 0.73 eV off on average (36% of their size), mostly too low. That missed our marks, but beat predicting no change between like cases. HSE06's isotropic hyperfine couplings were a median of 22% from 9 measured ones. That missed our marks, but beat predicting no change between like cases."], "members": [{"member": "4.7 Å into the amorphous ZrO₂ from interface 1, amorphous ZrO₂ under amorphous Al₂O₃ (at Zr31, which was bonded to six O)", "note": "In HSE06's charge +1 the stack's own anions have bonded to each other (O58–O215), which takes two holes. A level that makes such a bond may be the stack's own, and the search reaches it beside only some defects. In a cell of twice the area, charge +1 relaxed to other bonds, which is part of its change there.", "HSE06": 1.14, "HISS": 1.6, "TASK": 0.26}, {"member": "2.7 Å into the amorphous ZrO₂ from interface 1, amorphous ZrO₂ under amorphous Al₂O₃ (at Zr27, which was bonded to eight O)", "note": "In HSE06 these atoms have left their sites in the clean stack, by up to 1.8 Å: in charge +1, O117. The energies and levels of such a charge include that rearrangement. In charge +1 the atoms ended in different forms in HSE06 and r²SCAN, so part of their difference is one of structure. In HSE06's charge +1 the stack's own anions have bonded to each other (O53–O117), which takes two holes. A level that makes such a bond may be the stack's own, and the search reaches it beside only some defects. A cell of twice the area moves HSE06's energy of charge −1 by +0.22 eV, so the values aren't converged to better than that.", "HSE06": 1.56, "HISS": 2.04, "TASK": 0.62, "r²SCAN": 0.79}, {"member": "1.3 Å into the amorphous ZrO₂ from interface 1, amorphous ZrO₂ under amorphous Al₂O₃ (at Zr13, which was bonded to seven O)", "note": "In charge 0 the atoms ended in different forms in HSE06 and r²SCAN, so part of their difference is one of structure. In HSE06's charge +2 and +1 the stack's own anions have bonded to each other (O41–O83), which takes two holes. A level that makes such a bond may be the stack's own, and the search reaches it beside only some defects. A cell of twice the area moves HSE06's energy of charge 0 by +0.19 eV, so the values aren't converged to better than that. In HSE06's charge +2 and +1 the atoms that have moved or rebonded reach nearly or right across the cell, so that form may need its own periodic images. ", "HSE06": 1.74, "HISS": 2.29, "TASK": 0.79, "r²SCAN": 0.89}, {"member": "0.7 Å into the amorphous ZrO₂ from interface 1, amorphous ZrO₂ under amorphous Al₂O₃ (at Zr39, which was bonded to seven O)", "note": "In HSE06 these atoms have left their sites in the clean stack, by up to 1.8 Å: in charge +1 and −1, O117. The energies and levels of such a charge include that rearrangement. In HSE06's charge +1 the stack's own anions have bonded to each other (O110–O192), which takes two holes. A level that makes such a bond may be the stack's own, and the search reaches it beside only some defects. In HSE06's charge 0 the atoms that have moved or rebonded reach nearly or right across the cell, so that form may need its own periodic images. A cell of twice the area gave no check of it.", "HSE06": 1.4, "HISS": 1.94, "TASK": 0.12, "r²SCAN": 0.49}], "agreement": {"margin": 0.05, "HISS against HSE06": {"on_each_member's_sign": {"agree": 4, "disagree": 0}, "on_each_pair's_order": {"agree": 6, "disagree": 0}, "mean_difference": 0.508, "mean_absolute_difference_as_percent_of_the_mean_size": 34.8, "mean_absolute_difference_in_changes_between_members_as_percent_of_their_mean_size": 16.8}, "TASK against HSE06": {"on_each_member's_sign": {"agree": 4, "disagree": 0}, "on_each_pair's_order": {"agree": 5, "disagree": 1}, "mean_difference": -1.01, "mean_absolute_difference_as_percent_of_the_mean_size": 69.3, "mean_absolute_difference_in_changes_between_members_as_percent_of_their_mean_size": 61.7}, "r²SCAN against HSE06": {"on_each_member's_sign": {"agree": 3, "disagree": 0}, "on_each_pair's_order": {"agree": 3, "disagree": 0}, "mean_difference": -0.843, "mean_absolute_difference_as_percent_of_the_mean_size": 53.8, "mean_absolute_difference_in_changes_between_members_as_percent_of_their_mean_size": 41.2}}}, {"quantity": "the level 0/−1, in eV over the valence edge of amorphous ZrO₂", "methods_and_checks": ["Plane-wave PAW DFT, with waves that fade out about a cutoff of 510 eV and end at 561, the one k-point (¼, ¼, ¼) and 0.01 eV of Gaussian smearing. The meta-GGA r²SCAN and the screened hybrid HSE06 each relaxed all the atoms, at a fixed lattice. Each cell is a periodic stack of 200 to 350 atoms or so, and a charge's images are corrected for in a model of layered dielectrics. Each charge has the lowest form that a search found near that site with the charge kept at the defect. Where a level lies outside the stack's gap, one of its charges is only metastable, and may lie several eV over a form that gives its carrier to the bands. A layer's band edges are calculated apart, in the same functional on a k-mesh, and lined up by the potential at its inner atoms. They are the bulk material's, and lack a thin layer's confinement, though a monolayer's are those of the lone sheet. A crystal's have r²SCAN's shift from spin–orbit coupling, which nothing else has, and a glass's lie in the tails of its bands. Against 10 measured levels of dangling bonds at Si and SiC under SiO₂, HSE06 was 0.58 eV off on average (28% of the gap). That failed our check, as it did no better between like cases than predicting no change. On Si its +1/0 levels were on average 0.31 eV too low (28%), and its 0/−1 levels 0.13 eV too high (12%). On SiC those of a C adatom over a second-layer C, which may not be the measured centre, were 2.01 eV too high (62%). Against 46 measured levels of main-group defects in bulk crystals, placed in the middle of such stacks' channels, HSE06 gave a value for 43, and was 0.13 eV off on average (7% of the gap). That missed our marks, but beat predicting no change between like cases. Against 24 measured levels of transition metals placed likewise, HSE06 was 0.18 eV off on average (13% of the gap). That passed our check. Against 9 measured levels in insulators, which are less surely assigned, HSE06 gave a value for 7, and was 0.54 eV off on average (8% of the insulator's calculated gap), mostly too low. That missed our marks, but beat predicting no change between like cases. Against 36 measured valence offsets at insulators, HSE06 was 0.73 eV off on average (36% of their size), mostly too low. That missed our marks, but beat predicting no change between like cases. HSE06's isotropic hyperfine couplings were a median of 22% from 9 measured ones. That missed our marks, but beat predicting no change between like cases."], "members": [{"member": "4.7 Å into the amorphous ZrO₂ from interface 1, amorphous ZrO₂ under amorphous Al₂O₃ (at Zr31, which was bonded to six O)", "note": "In HSE06 these two charges are never the lowest together. In HSE06's charge +1 the stack's own anions have bonded to each other (O58–O215), which takes two holes. A level that makes such a bond may be the stack's own, and the search reaches it beside only some defects. In a cell of twice the area, charge +1 relaxed to other bonds, which is part of its change there.", "HSE06": 0.84, "HISS": 1.26, "TASK": 0.11}, {"member": "2.7 Å into the amorphous ZrO₂ from interface 1, amorphous ZrO₂ under amorphous Al₂O₃ (at Zr27, which was bonded to eight O)", "note": "In HSE06 these two charges are never the lowest together. In HSE06 these atoms have left their sites in the clean stack, by up to 1.8 Å: in charge +1, O117. The energies and levels of such a charge include that rearrangement. In charge +1 the atoms ended in different forms in HSE06 and r²SCAN, so part of their difference is one of structure. In HSE06's charge +1 the stack's own anions have bonded to each other (O53–O117), which takes two holes. A level that makes such a bond may be the stack's own, and the search reaches it beside only some defects. A cell of twice the area moves HSE06's energy of charge −1 by +0.22 eV, so the values aren't converged to better than that.", "HSE06": 1.18, "HISS": 1.66, "TASK": 0.38, "r²SCAN": 0.52}, {"member": "1.3 Å into the amorphous ZrO₂ from interface 1, amorphous ZrO₂ under amorphous Al₂O₃ (at Zr13, which was bonded to seven O)", "note": "In HSE06 these two charges are never the lowest together. In charge 0 the atoms ended in different forms in HSE06 and r²SCAN, so part of their difference is one of structure. In HSE06's charge +2 and +1 the stack's own anions have bonded to each other (O41–O83), which takes two holes. A level that makes such a bond may be the stack's own, and the search reaches it beside only some defects. A cell of twice the area moves HSE06's energy of charge 0 by +0.19 eV, so the values aren't converged to better than that. In HSE06's charge +2 and +1 the atoms that have moved or rebonded reach nearly or right across the cell, so that form may need its own periodic images. ", "HSE06": 1.03, "HISS": 1.48, "TASK": 0.06, "r²SCAN": 0.32}, {"member": "0.7 Å into the amorphous ZrO₂ from interface 1, amorphous ZrO₂ under amorphous Al₂O₃ (at Zr39, which was bonded to seven O)", "note": "In HSE06 these two charges are never the lowest together. In HSE06 these atoms have left their sites in the clean stack, by up to 1.8 Å: in charge +1 and −1, O117. The energies and levels of such a charge include that rearrangement. In HSE06's charge +1 the stack's own anions have bonded to each other (O110–O192), which takes two holes. A level that makes such a bond may be the stack's own, and the search reaches it beside only some defects. In HSE06's charge 0 the atoms that have moved or rebonded reach nearly or right across the cell, so that form may need its own periodic images. A cell of twice the area gave no check of it.", "HSE06": 0.64, "TASK": -0.18, "r²SCAN": -0.01}], "agreement": {"margin": 0.05, "TASK against HSE06": {"on_each_member's_sign": {"agree": 3, "disagree": 1}, "on_each_pair's_order": {"agree": 5, "disagree": 0, "too_close_to_tell": 1}, "mean_difference": -0.83, "mean_absolute_difference_as_percent_of_the_mean_size": 90.0, "mean_absolute_difference_in_changes_between_members_as_percent_of_their_mean_size": 40.9}, "HISS against HSE06": {"on_each_member's_sign": {"agree": 3, "disagree": 0}, "on_each_pair's_order": {"agree": 3, "disagree": 0}, "mean_difference": 0.45, "mean_absolute_difference_as_percent_of_the_mean_size": 44.3, "mean_absolute_difference_in_changes_between_members_as_percent_of_their_mean_size": 17.6}, "r²SCAN against HSE06": {"on_each_member's_sign": {"agree": 2, "disagree": 0, "too_close_to_tell": 1}, "on_each_pair's_order": {"agree": 3, "disagree": 0}, "mean_difference": -0.673, "mean_absolute_difference_as_percent_of_the_mean_size": 70.9, "mean_absolute_difference_in_changes_between_members_as_percent_of_their_mean_size": 11.1}}}, {"quantity": "the formation energy of charge +1, in eV, with atoms exchanged with their elements and the Fermi level at the valence edge of amorphous ZrO₂", "methods_and_checks": ["Plane-wave PAW DFT, with waves that fade out about a cutoff of 510 eV and end at 561, the one k-point (¼, ¼, ¼) and 0.01 eV of Gaussian smearing. The meta-GGA r²SCAN and the screened hybrid HSE06 each relaxed all the atoms, at a fixed lattice. Each cell is a periodic stack of 200 to 350 atoms or so, and a charge's images are corrected for in a model of layered dielectrics. Each charge has the lowest form that a search found near that site with the charge kept at the defect. Where a level lies outside the stack's gap, one of its charges is only metastable, and may lie several eV over a form that gives its carrier to the bands. A layer's band edges are calculated apart, in the same functional on a k-mesh, and lined up by the potential at its inner atoms. They are the bulk material's, and lack a thin layer's confinement, though a monolayer's are those of the lone sheet. A crystal's have r²SCAN's shift from spin–orbit coupling, which nothing else has, and a glass's lie in the tails of its bands. Against 10 measured levels of dangling bonds at Si and SiC under SiO₂, HSE06 was 0.58 eV off on average (28% of the gap). That failed our check, as it did no better between like cases than predicting no change. On Si its +1/0 levels were on average 0.31 eV too low (28%), and its 0/−1 levels 0.13 eV too high (12%). On SiC those of a C adatom over a second-layer C, which may not be the measured centre, were 2.01 eV too high (62%). Against 46 measured levels of main-group defects in bulk crystals, placed in the middle of such stacks' channels, HSE06 gave a value for 43, and was 0.13 eV off on average (7% of the gap). That missed our marks, but beat predicting no change between like cases. Against 24 measured levels of transition metals placed likewise, HSE06 was 0.18 eV off on average (13% of the gap). That passed our check. Against 9 measured levels in insulators, which are less surely assigned, HSE06 gave a value for 7, and was 0.54 eV off on average (8% of the insulator's calculated gap), mostly too low. That missed our marks, but beat predicting no change between like cases. Against 36 measured valence offsets at insulators, HSE06 was 0.73 eV off on average (36% of their size), mostly too low. That missed our marks, but beat predicting no change between like cases. HSE06's isotropic hyperfine couplings were a median of 22% from 9 measured ones. That missed our marks, but beat predicting no change between like cases."], "members": [{"member": "4.7 Å into the amorphous ZrO₂ from interface 1, amorphous ZrO₂ under amorphous Al₂O₃ (at Zr31, which was bonded to six O)", "note": "In HSE06's charge +1 the stack's own anions have bonded to each other (O58–O215), which takes two holes. A level that makes such a bond may be the stack's own, and the search reaches it beside only some defects. In a cell of twice the area, charge +1 relaxed to other bonds, which is part of its change there.", "HSE06": 3.07, "HISS": 2.87}, {"member": "2.7 Å into the amorphous ZrO₂ from interface 1, amorphous ZrO₂ under amorphous Al₂O₃ (at Zr27, which was bonded to eight O)", "note": "In HSE06 these atoms have left their sites in the clean stack, by up to 1.8 Å: in charge +1, O117. The energies and levels of such a charge include that rearrangement. In charge +1 the atoms ended in different forms in HSE06 and r²SCAN, so part of their difference is one of structure. In HSE06's charge +1 the stack's own anions have bonded to each other (O53–O117), which takes two holes. A level that makes such a bond may be the stack's own, and the search reaches it beside only some defects. A cell of twice the area moves HSE06's energy of charge −1 by +0.22 eV, so the values aren't converged to better than that.", "HSE06": 2.54, "HISS": 2.3, "r²SCAN": 3.38}, {"member": "1.3 Å into the amorphous ZrO₂ from interface 1, amorphous ZrO₂ under amorphous Al₂O₃ (at Zr13, which was bonded to seven O)", "note": "In charge 0 the atoms ended in different forms in HSE06 and r²SCAN, so part of their difference is one of structure. In HSE06's charge +2 and +1 the stack's own anions have bonded to each other (O41–O83), which takes two holes. A level that makes such a bond may be the stack's own, and the search reaches it beside only some defects. A cell of twice the area moves HSE06's energy of charge 0 by +0.19 eV, so the values aren't converged to better than that. In HSE06's charge +2 and +1 the atoms that have moved or rebonded reach nearly or right across the cell, so that form may need its own periodic images. ", "HSE06": 1.99, "HISS": 1.6, "r²SCAN": 2.97}, {"member": "0.7 Å into the amorphous ZrO₂ from interface 1, amorphous ZrO₂ under amorphous Al₂O₃ (at Zr39, which was bonded to seven O)", "note": "In HSE06 these atoms have left their sites in the clean stack, by up to 1.8 Å: in charge +1 and −1, O117. The energies and levels of such a charge include that rearrangement. In HSE06's charge +1 the stack's own anions have bonded to each other (O110–O192), which takes two holes. A level that makes such a bond may be the stack's own, and the search reaches it beside only some defects. In HSE06's charge 0 the atoms that have moved or rebonded reach nearly or right across the cell, so that form may need its own periodic images. A cell of twice the area gave no check of it.", "HSE06": 1.62, "HISS": 1.28, "r²SCAN": 2.53}], "agreement": {"margin": 0.05, "all methods": {"on_each_member's_sign": {"agree": 4, "disagree": 0}, "on_each_pair's_order": {"agree": 6, "disagree": 0}}, "HISS against HSE06": {"on_each_member's_sign": {"agree": 4, "disagree": 0}, "on_each_pair's_order": {"agree": 6, "disagree": 0}, "mean_difference": -0.292, "mean_absolute_difference_as_percent_of_the_mean_size": 12.7, "mean_absolute_difference_in_changes_between_members_as_percent_of_their_mean_size": 13.7}, "r²SCAN against HSE06": {"on_each_member's_sign": {"agree": 3, "disagree": 0}, "on_each_pair's_order": {"agree": 3, "disagree": 0}, "mean_difference": 0.91, "mean_absolute_difference_as_percent_of_the_mean_size": 44.4, "mean_absolute_difference_in_changes_between_members_as_percent_of_their_mean_size": 15.2}}}, {"quantity": "the formation energy of charge 0, in eV, with atoms exchanged with their elements", "methods_and_checks": ["Plane-wave PAW DFT, with waves that fade out about a cutoff of 510 eV and end at 561, the one k-point (¼, ¼, ¼) and 0.01 eV of Gaussian smearing. The meta-GGA r²SCAN and the screened hybrid HSE06 each relaxed all the atoms, at a fixed lattice. Each cell is a periodic stack of 200 to 350 atoms or so, and a charge's images are corrected for in a model of layered dielectrics. Each charge has the lowest form that a search found near that site with the charge kept at the defect. Where a level lies outside the stack's gap, one of its charges is only metastable, and may lie several eV over a form that gives its carrier to the bands. A layer's band edges are calculated apart, in the same functional on a k-mesh, and lined up by the potential at its inner atoms. They are the bulk material's, and lack a thin layer's confinement, though a monolayer's are those of the lone sheet. A crystal's have r²SCAN's shift from spin–orbit coupling, which nothing else has, and a glass's lie in the tails of its bands. Against 10 measured levels of dangling bonds at Si and SiC under SiO₂, HSE06 was 0.58 eV off on average (28% of the gap). That failed our check, as it did no better between like cases than predicting no change. On Si its +1/0 levels were on average 0.31 eV too low (28%), and its 0/−1 levels 0.13 eV too high (12%). On SiC those of a C adatom over a second-layer C, which may not be the measured centre, were 2.01 eV too high (62%). Against 46 measured levels of main-group defects in bulk crystals, placed in the middle of such stacks' channels, HSE06 gave a value for 43, and was 0.13 eV off on average (7% of the gap). That missed our marks, but beat predicting no change between like cases. Against 24 measured levels of transition metals placed likewise, HSE06 was 0.18 eV off on average (13% of the gap). That passed our check. Against 9 measured levels in insulators, which are less surely assigned, HSE06 gave a value for 7, and was 0.54 eV off on average (8% of the insulator's calculated gap), mostly too low. That missed our marks, but beat predicting no change between like cases. Against 36 measured valence offsets at insulators, HSE06 was 0.73 eV off on average (36% of their size), mostly too low. That missed our marks, but beat predicting no change between like cases. HSE06's isotropic hyperfine couplings were a median of 22% from 9 measured ones. That missed our marks, but beat predicting no change between like cases."], "members": [{"member": "4.7 Å into the amorphous ZrO₂ from interface 1, amorphous ZrO₂ under amorphous Al₂O₃ (at Zr31, which was bonded to six O)", "note": "In HSE06's charge +1 the stack's own anions have bonded to each other (O58–O215), which takes two holes. A level that makes such a bond may be the stack's own, and the search reaches it beside only some defects. In a cell of twice the area, charge +1 relaxed to other bonds, which is part of its change there.", "HSE06": 4.52, "HISS": 4.82}, {"member": "2.7 Å into the amorphous ZrO₂ from interface 1, amorphous ZrO₂ under amorphous Al₂O₃ (at Zr27, which was bonded to eight O)", "note": "In HSE06 these atoms have left their sites in the clean stack, by up to 1.8 Å: in charge +1, O117. The energies and levels of such a charge include that rearrangement. In charge +1 the atoms ended in different forms in HSE06 and r²SCAN, so part of their difference is one of structure. In HSE06's charge +1 the stack's own anions have bonded to each other (O53–O117), which takes two holes. A level that makes such a bond may be the stack's own, and the search reaches it beside only some defects. A cell of twice the area moves HSE06's energy of charge −1 by +0.22 eV, so the values aren't converged to better than that.", "HSE06": 4.48, "HISS": 4.72, "r²SCAN": 4.43}, {"member": "1.3 Å into the amorphous ZrO₂ from interface 1, amorphous ZrO₂ under amorphous Al₂O₃ (at Zr13, which was bonded to seven O)", "note": "In charge 0 the atoms ended in different forms in HSE06 and r²SCAN, so part of their difference is one of structure. In HSE06's charge +2 and +1 the stack's own anions have bonded to each other (O41–O83), which takes two holes. A level that makes such a bond may be the stack's own, and the search reaches it beside only some defects. A cell of twice the area moves HSE06's energy of charge 0 by +0.19 eV, so the values aren't converged to better than that. In HSE06's charge +2 and +1 the atoms that have moved or rebonded reach nearly or right across the cell, so that form may need its own periodic images. ", "HSE06": 4.45, "HISS": 4.7, "r²SCAN": 4.43}, {"member": "0.7 Å into the amorphous ZrO₂ from interface 1, amorphous ZrO₂ under amorphous Al₂O₃ (at Zr39, which was bonded to seven O)", "note": "In HSE06 these atoms have left their sites in the clean stack, by up to 1.8 Å: in charge +1 and −1, O117. The energies and levels of such a charge include that rearrangement. In HSE06's charge +1 the stack's own anions have bonded to each other (O110–O192), which takes two holes. A level that makes such a bond may be the stack's own, and the search reaches it beside only some defects. In HSE06's charge 0 the atoms that have moved or rebonded reach nearly or right across the cell, so that form may need its own periodic images. A cell of twice the area gave no check of it.", "HSE06": 3.78, "r²SCAN": 3.53}], "agreement": {"margin": 0.05, "all methods": {"on_each_member's_sign": {"agree": 4, "disagree": 0}, "on_each_pair's_order": {"agree": 3, "disagree": 0, "too_close_to_tell": 2}}, "HISS against HSE06": {"on_each_member's_sign": {"agree": 3, "disagree": 0}, "on_each_pair's_order": {"agree": 1, "disagree": 0, "too_close_to_tell": 2}, "mean_difference": 0.263, "mean_absolute_difference_as_percent_of_the_mean_size": 5.9, "mean_absolute_difference_in_changes_between_members_as_percent_of_their_mean_size": null}, "r²SCAN against HSE06": {"on_each_member's_sign": {"agree": 3, "disagree": 0}, "on_each_pair's_order": {"agree": 2, "disagree": 0, "too_close_to_tell": 1}, "mean_difference": -0.107, "mean_absolute_difference_as_percent_of_the_mean_size": 2.5, "mean_absolute_difference_in_changes_between_members_as_percent_of_their_mean_size": 32.9}}}, {"quantity": "the formation energy of charge −1, in eV, with atoms exchanged with their elements and the Fermi level at the valence edge of amorphous ZrO₂", "methods_and_checks": ["Plane-wave PAW DFT, with waves that fade out about a cutoff of 510 eV and end at 561, the one k-point (¼, ¼, ¼) and 0.01 eV of Gaussian smearing. The meta-GGA r²SCAN and the screened hybrid HSE06 each relaxed all the atoms, at a fixed lattice. Each cell is a periodic stack of 200 to 350 atoms or so, and a charge's images are corrected for in a model of layered dielectrics. Each charge has the lowest form that a search found near that site with the charge kept at the defect. Where a level lies outside the stack's gap, one of its charges is only metastable, and may lie several eV over a form that gives its carrier to the bands. A layer's band edges are calculated apart, in the same functional on a k-mesh, and lined up by the potential at its inner atoms. They are the bulk material's, and lack a thin layer's confinement, though a monolayer's are those of the lone sheet. A crystal's have r²SCAN's shift from spin–orbit coupling, which nothing else has, and a glass's lie in the tails of its bands. Against 10 measured levels of dangling bonds at Si and SiC under SiO₂, HSE06 was 0.58 eV off on average (28% of the gap). That failed our check, as it did no better between like cases than predicting no change. On Si its +1/0 levels were on average 0.31 eV too low (28%), and its 0/−1 levels 0.13 eV too high (12%). On SiC those of a C adatom over a second-layer C, which may not be the measured centre, were 2.01 eV too high (62%). Against 46 measured levels of main-group defects in bulk crystals, placed in the middle of such stacks' channels, HSE06 gave a value for 43, and was 0.13 eV off on average (7% of the gap). That missed our marks, but beat predicting no change between like cases. Against 24 measured levels of transition metals placed likewise, HSE06 was 0.18 eV off on average (13% of the gap). That passed our check. Against 9 measured levels in insulators, which are less surely assigned, HSE06 gave a value for 7, and was 0.54 eV off on average (8% of the insulator's calculated gap), mostly too low. That missed our marks, but beat predicting no change between like cases. Against 36 measured valence offsets at insulators, HSE06 was 0.73 eV off on average (36% of their size), mostly too low. That missed our marks, but beat predicting no change between like cases. HSE06's isotropic hyperfine couplings were a median of 22% from 9 measured ones. That missed our marks, but beat predicting no change between like cases."], "members": [{"member": "4.7 Å into the amorphous ZrO₂ from interface 1, amorphous ZrO₂ under amorphous Al₂O₃ (at Zr31, which was bonded to six O)", "note": "In HSE06's charge +1 the stack's own anions have bonded to each other (O58–O215), which takes two holes. A level that makes such a bond may be the stack's own, and the search reaches it beside only some defects. In a cell of twice the area, charge +1 relaxed to other bonds, which is part of its change there.", "HSE06": 5.35, "HISS": 6.08, "r²SCAN": 4.63}, {"member": "2.7 Å into the amorphous ZrO₂ from interface 1, amorphous ZrO₂ under amorphous Al₂O₃ (at Zr27, which was bonded to eight O)", "note": "In HSE06 these atoms have left their sites in the clean stack, by up to 1.8 Å: in charge +1, O117. The energies and levels of such a charge include that rearrangement. In charge +1 the atoms ended in different forms in HSE06 and r²SCAN, so part of their difference is one of structure. In HSE06's charge +1 the stack's own anions have bonded to each other (O53–O117), which takes two holes. A level that makes such a bond may be the stack's own, and the search reaches it beside only some defects. A cell of twice the area moves HSE06's energy of charge −1 by +0.22 eV, so the values aren't converged to better than that.", "HSE06": 5.67, "HISS": 6.38, "r²SCAN": 4.95}, {"member": "1.3 Å into the amorphous ZrO₂ from interface 1, amorphous ZrO₂ under amorphous Al₂O₃ (at Zr13, which was bonded to seven O)", "note": "In charge 0 the atoms ended in different forms in HSE06 and r²SCAN, so part of their difference is one of structure. In HSE06's charge +2 and +1 the stack's own anions have bonded to each other (O41–O83), which takes two holes. A level that makes such a bond may be the stack's own, and the search reaches it beside only some defects. A cell of twice the area moves HSE06's energy of charge 0 by +0.19 eV, so the values aren't converged to better than that. In HSE06's charge +2 and +1 the atoms that have moved or rebonded reach nearly or right across the cell, so that form may need its own periodic images. ", "HSE06": 5.47, "HISS": 6.18, "r²SCAN": 4.75}, {"member": "0.7 Å into the amorphous ZrO₂ from interface 1, amorphous ZrO₂ under amorphous Al₂O₃ (at Zr39, which was bonded to seven O)", "note": "In HSE06 these atoms have left their sites in the clean stack, by up to 1.8 Å: in charge +1 and −1, O117. The energies and levels of such a charge include that rearrangement. In HSE06's charge +1 the stack's own anions have bonded to each other (O110–O192), which takes two holes. A level that makes such a bond may be the stack's own, and the search reaches it beside only some defects. In HSE06's charge 0 the atoms that have moved or rebonded reach nearly or right across the cell, so that form may need its own periodic images. A cell of twice the area gave no check of it.", "HSE06": 4.42, "HISS": 5.17, "r²SCAN": 3.52}], "agreement": {"margin": 0.05, "all methods": {"on_each_member's_sign": {"agree": 4, "disagree": 0}, "on_each_pair's_order": {"agree": 6, "disagree": 0}}, "HISS against HSE06": {"on_each_member's_sign": {"agree": 4, "disagree": 0}, "on_each_pair's_order": {"agree": 6, "disagree": 0}, "mean_difference": 0.725, "mean_absolute_difference_as_percent_of_the_mean_size": 13.9, "mean_absolute_difference_in_changes_between_members_as_percent_of_their_mean_size": 3.6}, "r²SCAN against HSE06": {"on_each_member's_sign": {"agree": 4, "disagree": 0}, "on_each_pair's_order": {"agree": 6, "disagree": 0}, "mean_difference": -0.765, "mean_absolute_difference_as_percent_of_the_mean_size": 14.6, "mean_absolute_difference_in_changes_between_members_as_percent_of_their_mean_size": 14.0}}}]}